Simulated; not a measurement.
{"material": "amorphous SiO₂/largely crystalline HfO₂ with an oxide layer of 75% Sm and 25% Al", "family": "dipole layers between amorphous silica and largely crystalline hafnia", "design": {"dopant": "Sm", "codopant": "Al", "share": 25}, "added_cations_1e14_per_cm2": {"Al": 1.81, "Sm": 5.44}, "method": "Learned potentials made this structure. NEP89 quenched the two films, and PET-MAD relaxed them, and then, with every mass set to 25 u, melted the middle of the stack at 5000 K, held it at 3200 K for 4.5 ps, cooled it to 1400 K in 9 ps and then to 100 K, and relaxed it. r²SCAN in our DFT code at 500 eV (PAW, Γ point, dipole correction) then relaxed it for up to 12 steps, towards 0.12 eV/Å. Atoms tagged 0 stayed where the potentials put them, and those tagged 2 moved as one body. The undoped stacks' and crystalline oxides' values were calculated beforehand in our DFT code, with the same PAW files. A threshold shift is the vacuum step of a blank, which is the same stack with a layer of HfO₂, less this stack's. The learned potential is poor for open 4f shells, so it melted Y in place of Sm, and only the DFT relaxation tells the two apart. There Sm is trivalent, with its 4f electrons held in the core, so their levels are left out of the gap.", "check_against_measurements": "This method missed its check: for six elements, differences between mean shifts were 0.32 V off, where 0.25 was allowed and predicting no change gives 0.44. That supports a large change's direction, and not its size. The other quantities are unchecked. Measured with Al alone, in other stacks: +40 mV for each 10¹⁴/cm² (Suarez-Segovia et al., IEEE Electron Device Letters), and +0.12 V for 0.56 nm of its oxide (Zheng et al., IEEE Transactions on Electron Devices, 2022). No measured shift was compared for Sm.", "limits": "There is no silicon channel, gate metal or fixed charge, and the layer was put at the interface by hand. The potentials have no explicit long-range electrostatics. PET-MAD's energies favour large dipoles more than r²SCAN's do, so it probably exaggerates differences between layers. The slab's free faces can set its gap. The melt's height is fixed by an assumed volume for each oxide, which the added thickness mostly repeats.", "note": "This is one small glass. Its step scatters from glass to glass by 0.6 to 1.2 V, depending on the layer, so only the mean of many is a prediction. A state's shares are as our DFT code divides it among the atoms, and another division would give other shares.", "caution": "Some of these results are doubtful; see the notes after them.", "zero_of_the_shifts": "The blank only adds HfO₂ to HfO₂, which should shift nothing, yet its vacuum step lies 0.26 ± 0.05 V from that of the stack with no layer, for an unknown cause. So the zero of these shifts is unsure by about that much, and those from the blank were mostly more negative than the measured ones.", "threshold_shift_of_all_cells_V": {"mean": -0.41, "standard_error": 0.08, "cells": 128, "mean_from_the_stack_with_no_layer": -0.145}, "r2SCAN": {"vacuum_step_hafnia_less_silica_eV": -1.059, "slab_gap_eV": 4.212, "highest_filled_state_shares": {"O": 0.94, "Si": 0.01, "Hf": 0.04, "Al": 0.0, "Sm": 0.01}, "lowest_empty_state_shares": {"O": 0.4, "Si": 0.0, "Hf": 0.59, "Al": 0.0, "Sm": 0.0}, "threshold_shift_V": 0.043, "largest_force_left_eV_per_angstrom": 0.111, "dopants": {"Al": {"effective_coordination_number": 3.89, "oxygen_bond_angstrom": 1.764, "share_of_its_oxygens_on_Si": 0.5, "share_of_its_oxygens_on_Hf": 0.5}, "Sm": {"effective_coordination_number": 5.32, "oxygen_bond_angstrom": 2.324, "share_of_its_oxygens_on_Si": 0.58, "share_of_its_oxygens_on_Hf": 0.5}}, "Si_O_Si_bridges": 40, "oxygens_on_one_Si": 16, "O_O_bonds": 0}, "structure_from_the_learned_potentials": {"cell_angstrom": [10.5, 10.5, 29.0], "elements": "O Si O O O Si Si Si Si O O Si O O O O Si O O O O O O Si O Si O O O O O Si O O O O Si O O Si O O Si O Si Si O O O Si Si Si Si O Si Si O Si O O O Si Si O O O O O O O O O O Hf O O O Hf Hf Hf O O O Hf O O O O Hf Hf Hf Hf O Hf Hf O O O O O Hf Hf O O O Hf Hf Hf O O O O O O O Hf O O O O O O O Hf O O Hf Hf Hf O O Hf O O O O Hf O O O O O O Hf Al O Sm O O Al O O O O Sm O O O Sm O Sm Sm O Sm", "tags": "10011101111111000001100011010111011110101011100001010001110100000111000122221112212121111111212211222121222122221112111221121212211122112211221211111111111111111111", "positions_angstrom": [[5.139, 7.939, 11.772], [4.524, 10.298, 5.774], [1.972, 4.996, 6.32], [3.48, 10.384, 9.941], [1.314, 4.351, 10.223], [6.664, 3.082, 11.941], [3.104, 3.962, 6.89], [7.715, 6.657, 15.369], [6.092, 7.755, 10.46], [0.56, 7.697, 10.702], [8.628, 7.834, 15.94], [9.973, 6.748, 11.536], [5.82, 1.787, 11.52], [7.333, 3.946, 10.738], [4.598, 0.019, 7.412], [3.506, 0.895, 5.11], [0.924, 6.164, 6.785], [7.426, 4.479, 6.167], [9.435, 8.549, 8.484], [10.266, 5.257, 12.108], [7.487, 8.302, 11.15], [1.912, 10.171, 6.715], [0.801, 6.593, 8.354], [9.848, 1.529, 6.118], [7.159, 7.15, 13.791], [3.488, 4.763, 16.806], [3.828, 8.836, 5.549], [1.817, 0.99, 14.577], [4.62, 3.964, 6.223], [2.894, 1.042, 12.034], [3.761, 4.531, 11.056], [10.254, 7.39, 9.284], [3.237, 8.404, 8.068], [9.732, 0.579, 12.279], [5.732, 4.232, 12.753], [3.627, 3.198, 13.527], [2.477, 1.056, 10.475], [7.57, 10.186, 7.367], [3.726, 6.283, 17.416], [2.565, 8.672, 6.594], [9.376, 7.685, 12.717], [9.697, 3.078, 6.524], [9.924, 1.087, 10.777], [3.722, 5.795, 13.458], [4.096, 4.492, 12.647], [2.15, 1.126, 5.993], [9.974, 0.565, 7.431], [9.91, 5.659, 6.401], [6.497, 2.114, 6.754], [2.849, 4.008, 9.825], [7.138, 0.727, 6.183], [7.848, 8.287, 12.751], [8.919, 4.444, 6.872], [8.658, 4.427, 8.491], [4.135, 9.626, 8.696], [7.235, 4.836, 9.375], [5.457, 8.848, 9.374], [0.331, 3.852, 11.437], [6.092, 4.233, 8.369], [1.831, 9.579, 16.447], [2.488, 2.455, 6.889], [8.942, 10.105, 8.249], [6.124, 3.7, 6.826], [1.508, 7.546, 6.111], [8.492, 1.073, 5.338], [6.512, 6.312, 9.771], [8.896, 0.352, 9.716], [9.168, 6.45, 10.107], [3.309, 4.565, 8.355], [6.03, 0.002, 5.238], [0.724, 1.404, 5.261], [2.956, 2.395, 9.737], [3.577, 2.737, 22.072], [5.327, 3.854, 22.353], [0.08, 5.264, 21.871], [5.32, 5.225, 23.822], [1.732, 9.182, 20.129], [7.014, 10.359, 19.668], [7.217, 5.4, 19.762], [7.08, 1.271, 23.462], [7.078, 0.014, 21.881], [2.272, 4.539, 15.848], [1.826, 10.474, 23.834], [5.62, 2.853, 18.173], [7.074, 7.988, 22.063], [7.28, 1.679, 19.05], [5.333, 9.431, 20.29], [9.265, 0.006, 16.109], [5.326, 7.808, 17.598], [3.557, 10.326, 19.72], [10.464, 5.422, 19.724], [1.622, 8.028, 17.906], [3.565, 5.265, 21.871], [1.593, 2.727, 18.726], [8.831, 3.852, 22.356], [8.824, 5.227, 23.823], [10.381, 1.397, 18.371], [3.64, 8.788, 18.374], [8.832, 10.475, 23.832], [5.328, 10.475, 23.836], [5.325, 9.105, 22.363], [3.624, 5.49, 19.718], [3.574, 0.013, 21.879], [6.721, 2.186, 16.545], [0.08, 2.738, 22.074], [3.571, 6.516, 23.457], [1.828, 3.855, 22.359], [0.166, 10.403, 19.757], [0.079, 0.015, 21.875], [0.073, 7.989, 22.066], [5.331, 2.418, 23.882], [1.82, 7.668, 23.886], [7.146, 9.116, 17.993], [8.844, 6.527, 19.429], [1.914, 1.179, 19.935], [3.579, 1.268, 23.462], [3.343, 3.982, 18.319], [8.886, 4.105, 20.288], [5.462, 6.573, 19.348], [1.83, 2.417, 23.89], [5.325, 7.665, 23.884], [1.801, 4.097, 20.288], [4.662, 1.196, 18.839], [7.072, 6.518, 23.452], [5.293, 4.066, 20.138], [7.07, 5.264, 21.867], [3.432, 10.141, 15.19], [8.825, 9.106, 22.359], [0.079, 1.266, 23.463], [10.317, 9.065, 18.196], [1.828, 6.525, 19.469], [0.687, 0.889, 16.278], [7.081, 2.738, 22.069], [8.821, 7.667, 23.883], [4.829, 0.856, 14.384], [10.037, 2.529, 15.739], [1.823, 9.106, 22.36], [3.573, 7.988, 22.072], [3.558, 9.151, 13.561], [8.512, 5.272, 15.365], [1.824, 5.226, 23.833], [8.829, 2.418, 23.889], [8.81, 9.711, 20.262], [0.073, 6.519, 23.456], [8.818, 9.08, 17.093], [7.364, 9.713, 13.346], [8.664, 0.901, 14.039], [4.66, 8.726, 15.927], [4.856, 3.968, 16.432], [2.271, 2.111, 13.31], [1.056, 3.143, 12.673], [9.821, 2.74, 10.787], [2.24, 1.794, 17.146], [7.149, 4.256, 18.183], [5.661, 2.825, 14.733], [0.935, 0.73, 10.216], [0.732, 6.693, 16.902], [7.513, 2.595, 13.281], [4.87, 7.431, 13.99], [6.256, 6.673, 16.134], [8.661, 2.698, 17.586], [4.956, 10.434, 12.266], [0.082, 4.127, 18.106], [0.156, 4.896, 15.86]]}, "structure_after_r2SCAN": {"cell_angstrom": [10.5, 10.5, 29.0], "elements": "O Si O O O Si Si Si Si O O Si O O O O Si O O O O O O Si O Si O O O O O Si O O O O Si O O Si O O Si O Si Si O O O Si Si Si Si O Si Si O Si O O O Si Si O O O O O O O O O O Hf O O O Hf Hf Hf O O O Hf O O O O Hf Hf Hf Hf O Hf Hf O O O O O Hf Hf O O O Hf Hf Hf O O O O O O O Hf O O O O O O O Hf O O Hf Hf Hf O O Hf O O O O Hf O O O O O O Hf Al O Sm O O Al O O O O Sm O O O Sm O Sm Sm O Sm", "tags": "10011101111111000001100011010111011110101011100001010001110100000111000122221112212121111111212211222121222122221112111221121212211122112211221211111111111111111111", "positions_angstrom": [[5.11, 7.74, 11.626], [4.524, 10.298, 5.774], [1.972, 4.996, 6.32], [3.431, 10.394, 9.899], [1.311, 4.373, 10.288], [6.63, 3.246, 11.902], [3.104, 3.962, 6.89], [7.61, 6.517, 15.256], [6.108, 7.733, 10.366], [0.574, 7.729, 10.695], [8.548, 7.672, 15.814], [9.983, 6.805, 11.538], [5.778, 1.934, 11.546], [7.331, 4.098, 10.727], [4.598, 0.019, 7.412], [3.506, 0.895, 5.11], [0.924, 6.164, 6.785], [7.426, 4.479, 6.167], [9.435, 8.549, 8.484], [10.253, 5.315, 12.157], [7.468, 8.292, 11.096], [1.912, 10.171, 6.715], [0.801, 6.593, 8.354], [9.848, 1.529, 6.118], [7.147, 7.025, 13.656], [3.416, 4.627, 16.595], [3.828, 8.836, 5.549], [1.716, 0.917, 14.407], [4.62, 3.964, 6.223], [2.739, 1.075, 11.925], [3.808, 4.466, 10.941], [10.268, 7.402, 9.284], [3.237, 8.404, 8.068], [9.744, 0.543, 12.182], [5.644, 4.377, 12.715], [3.562, 3.138, 13.358], [2.377, 1.048, 10.372], [7.57, 10.186, 7.367], [3.606, 6.159, 17.17], [2.565, 8.672, 6.594], [9.358, 7.743, 12.692], [9.697, 3.078, 6.524], [9.891, 1.096, 10.704], [3.391, 5.727, 13.291], [3.99, 4.472, 12.546], [2.15, 1.126, 5.993], [9.974, 0.565, 7.431], [9.91, 5.659, 6.401], [6.497, 2.114, 6.754], [2.812, 3.985, 9.787], [7.138, 0.727, 6.183], [7.791, 8.245, 12.705], [8.919, 4.444, 6.872], [8.658, 4.427, 8.491], [4.135, 9.626, 8.696], [7.244, 4.883, 9.316], [5.468, 8.928, 9.387], [0.286, 3.888, 11.464], [6.092, 4.233, 8.369], [1.669, 9.433, 16.119], [2.488, 2.455, 6.889], [8.942, 10.105, 8.249], [6.124, 3.7, 6.826], [1.508, 7.546, 6.111], [8.492, 1.073, 5.338], [6.572, 6.387, 9.559], [8.814, 0.39, 9.682], [9.194, 6.455, 10.114], [3.309, 4.565, 8.355], [6.03, 0.002, 5.238], [0.724, 1.404, 5.261], [2.851, 2.38, 9.625], [3.432, 2.69, 21.763], [5.182, 3.806, 22.044], [-0.064, 5.217, 21.562], [5.176, 5.177, 23.513], [1.61, 9.129, 19.893], [6.818, 10.388, 19.385], [7.129, 5.423, 19.481], [6.935, 1.224, 23.154], [6.933, -0.033, 21.572], [2.226, 4.227, 15.661], [1.681, 10.427, 23.526], [5.554, 2.786, 18.001], [6.93, 7.941, 21.755], [7.2, 1.732, 18.88], [5.189, 9.322, 19.985], [9.177, -0.136, 15.935], [5.218, 7.8, 17.406], [3.413, 10.245, 19.427], [10.375, 5.334, 19.416], [1.497, 7.871, 17.501], [3.421, 5.217, 21.563], [1.513, 2.647, 18.426], [8.686, 3.805, 22.047], [8.679, 5.18, 23.514], [10.303, 1.33, 18.098], [3.462, 8.698, 18.093], [8.688, 10.428, 23.524], [5.183, 10.428, 23.527], [5.18, 9.058, 22.054], [3.517, 5.429, 19.428], [3.43, -0.034, 21.57], [6.668, 2.076, 16.371], [-0.065, 2.69, 21.765], [3.426, 6.468, 23.148], [1.683, 3.808, 22.051], [0.042, 10.315, 19.473], [-0.066, -0.032, 21.566], [-0.071, 7.942, 21.758], [5.186, 2.37, 23.574], [1.675, 7.621, 23.578], [6.993, 9.063, 17.735], [8.764, 6.486, 19.111], [1.809, 1.118, 19.672], [3.434, 1.221, 23.154], [3.273, 3.851, 18.094], [8.751, 4.051, 19.95], [5.32, 6.53, 19.116], [1.685, 2.37, 23.581], [5.181, 7.618, 23.576], [1.651, 4.024, 19.991], [4.72, 1.028, 18.632], [6.928, 6.471, 23.143], [5.147, 4.006, 19.869], [6.925, 5.216, 21.558], [3.287, 10.029, 14.931], [8.681, 9.058, 22.05], [-0.065, 1.219, 23.154], [10.232, 8.919, 17.94], [1.666, 6.44, 19.108], [0.587, 0.734, 16.104], [6.937, 2.691, 21.76], [8.676, 7.62, 23.575], [4.715, 0.729, 14.2], [9.982, 2.381, 15.444], [1.679, 9.058, 22.051], [3.428, 7.941, 21.764], [3.459, 9.058, 13.302], [8.341, 5.093, 15.284], [1.679, 5.178, 23.525], [8.684, 2.371, 23.581], [8.646, 9.702, 19.926], [-0.071, 6.472, 23.148], [8.692, 8.966, 16.911], [7.229, 9.648, 13.271], [8.605, 0.945, 13.952], [4.511, 8.658, 15.725], [4.821, 3.909, 16.252], [2.167, 2.102, 13.236], [0.923, 3.231, 12.791], [9.829, 2.758, 10.77], [2.228, 1.544, 16.966], [6.96, 4.299, 17.921], [5.595, 2.719, 14.554], [0.853, 0.702, 10.054], [0.771, 6.602, 16.32], [7.556, 2.789, 13.172], [4.776, 7.272, 13.851], [6.131, 6.613, 15.965], [8.612, 2.821, 17.37], [4.944, 10.376, 12.077], [0.075, 4.099, 17.791], [0.155, 4.788, 15.169]]}, "notes_on_the_results": {"known_limit": "Where our DFT code holds a lanthanide's 4f shell in the core, it uses pslibrary's PAW files with an added f projector. That projector was set by agreement with VASP, so a repeat in VASP isn't wholly independent. "}, "run_times": ["melt and quench of 2 cells with the learned potential PET-MAD, 64 runs (164 atoms): 2,030 to 4,439 s each on 4 vCPUs (AMD EPYC, Intel Xeon).", "r²SCAN relaxation in our DFT code, 128 runs (164 atoms): 111 to 1,265 s each on 16 vCPUs (AMD EPYC, Intel Xeon).", "HSE06 single point in our DFT code, 4 runs (164 atoms): 467 to 897 s each on 16 vCPUs (AMD EPYC, Intel Xeon)."]}